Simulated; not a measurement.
{"material": "amorphous SiO₂/largely crystalline HfO₂ with an oxide layer of 75% Ag and 25% Mo", "family": "dipole layers between amorphous silica and largely crystalline hafnia", "design": {"dopant": "Mo", "codopant": "Ag", "share": 75}, "added_cations_1e14_per_cm2": {"Ag": 5.44, "Mo": 1.81}, "method": "Learned potentials made this structure. NEP89 quenched the two films, and PET-MAD relaxed them, and then, with every mass set to 25 u, melted the middle of the stack at 5000 K, held it at 3200 K for 4.5 ps, cooled it to 1400 K in 9 ps and then to 100 K, and relaxed it. r²SCAN at 500 eV (PAW, Γ point, dipole correction) then relaxed it for up to 12 steps, towards 0.12 eV/Å. Atoms tagged 0 stayed where the potentials put them, and those tagged 2 moved as one body. The undoped stacks' and crystalline oxides' values were calculated beforehand in the DFT code, with the same PAW files. A threshold shift is the vacuum step of a blank, which is the same stack with a layer of HfO₂, less this stack's.", "check_against_measurements": "This method missed its check: for six elements, differences between mean shifts were 0.32 V off, where 0.25 was allowed and predicting no change gives 0.44. That supports a large change's direction, and not its size. The other quantities are unchecked. No measured shift was compared for Ag. No measured shift was compared for Mo.", "limits": "There is no silicon channel, gate metal or fixed charge, and the layer was put at the interface by hand. The potentials have no explicit long-range electrostatics. PET-MAD's energies favour large dipoles more than r²SCAN's do, so it probably exaggerates differences between layers. The slab's free faces can set its gap. The melt's height is fixed by an assumed volume for each oxide, which the added thickness mostly repeats.", "note": "This is one small glass. Its step scatters from glass to glass by 0.6 to 1.2 V, depending on the layer, so only the mean of many is a prediction. A state's shares are as the DFT code divides it among the atoms, and another division would give other shares.", "zero_of_the_shifts": "The blank only adds HfO₂ to HfO₂, which should shift nothing, yet its vacuum step lies 0.26 ± 0.05 V from that of the stack with no layer, for an unknown cause. So the zero of these shifts is unsure by about that much, and those from the blank were mostly more negative than the measured ones.", "threshold_shift_of_all_cells_V": {"mean": -0.892, "standard_error": 0.084, "cells": 124, "mean_from_the_stack_with_no_layer": -0.617}, "r2SCAN": {"vacuum_step_hafnia_less_silica_eV": -2.233, "slab_gap_eV": 1.374, "highest_filled_state_shares": {"O": 0.32, "Si": 0.02, "Hf": 0.0, "Ag": 0.66, "Mo": 0.0}, "lowest_empty_state_shares": {"O": 0.39, "Si": 0.0, "Hf": 0.05, "Ag": 0.02, "Mo": 0.53}, "threshold_shift_V": 0.589, "largest_force_left_eV_per_angstrom": 0.109, "dopants": {"Ag": {"effective_coordination_number": 2.51, "oxygen_bond_angstrom": 2.205, "share_of_its_oxygens_on_Si": 0.33, "share_of_its_oxygens_on_Hf": 0.58}, "Mo": {"effective_coordination_number": 3.87, "oxygen_bond_angstrom": 1.777, "share_of_its_oxygens_on_Si": 0.12, "share_of_its_oxygens_on_Hf": 0.62}}, "Si_O_Si_bridges": 44, "oxygens_on_one_Si": 8, "O_O_bonds": 0}, "structure_from_the_learned_potentials": {"cell_angstrom": [10.5, 10.5, 29.0], "elements": "O Si Si O O Si Si O O Si O O Si O O O O O Si O O O O O O O O O Si O O Si O O O Si Si O O O Si O O O Si O O Si O O Si Si Si O Si O O O O Si O O Si Si Si O Si Si O O O O O O Hf O Hf Hf O O O O Hf Hf O Hf O O O O O O Hf Hf O O Hf Hf O O Hf O O Hf Hf O O O O Hf Hf O O Hf O O Hf O O O O O Hf O O Hf O Hf O Hf O O O O Hf O O O Hf O O O O Hf O O Ag Ag Ag Ag O Ag O O O Mo O Mo O O Ag", "tags": "01110100000101101000111101010101000000001111011110100011100101011101100111221122212122111222121122112212222111121121112212121211122222121122112111111111111111111", "positions_angstrom": [[0.079, 10.281, 7.641], [9.91, 5.482, 13.04], [7.742, 5.556, 10.958], [2.338, 5.345, 11.847], [1.404, 2.57, 7.437], [6.772, 3.733, 8.998], [5.028, 10.358, 7.005], [2.867, 2.865, 5.327], [10.083, 4.404, 7.66], [9.795, 4.608, 6.049], [2.537, 8.238, 8.409], [8.051, 4.267, 9.988], [1.362, 2.436, 5.815], [9.106, 8.887, 11.829], [4.262, 9.684, 11.051], [9.0, 10.304, 5.482], [8.161, 6.972, 10.27], [5.268, 10.115, 8.584], [1.043, 3.939, 8.237], [8.203, 4.44, 5.698], [6.788, 9.356, 10.754], [6.173, 5.256, 8.717], [2.218, 2.786, 12.249], [8.718, 9.148, 9.132], [4.459, 1.349, 6.701], [0.519, 0.25, 12.123], [0.972, 0.906, 5.425], [1.155, 6.869, 10.228], [0.024, 10.211, 6.003], [0.352, 6.775, 12.733], [4.045, 9.175, 6.472], [3.693, 9.26, 12.538], [6.815, 3.069, 7.481], [0.403, 8.743, 5.482], [2.076, 5.134, 7.842], [9.358, 0.05, 8.693], [3.682, 5.298, 8.064], [0.218, 3.483, 5.288], [10.279, 6.094, 5.599], [7.656, 1.917, 5.362], [5.361, 6.088, 9.872], [10.328, 9.332, 14.201], [8.419, 5.544, 12.405], [4.91, 8.741, 13.476], [0.621, 7.326, 6.222], [3.883, 5.462, 9.667], [2.178, 1.05, 10.082], [5.356, 9.236, 9.958], [5.271, 7.668, 9.613], [2.228, 7.192, 6.011], [9.73, 10.029, 12.798], [4.264, 2.882, 6.173], [7.805, 0.562, 6.227], [8.265, 0.832, 7.772], [1.475, 3.996, 11.479], [1.146, 3.79, 9.878], [6.036, 2.698, 9.979], [6.435, 10.212, 6.223], [4.238, 3.925, 7.43], [1.669, 6.824, 11.769], [4.31, 6.599, 7.31], [0.746, 9.289, 9.955], [3.308, 7.849, 7.02], [0.878, 0.336, 10.488], [1.094, 7.987, 9.067], [9.913, 0.942, 9.916], [7.058, 3.302, 5.91], [8.201, 8.556, 10.526], [2.615, 8.046, 12.251], [5.545, 3.432, 5.293], [0.199, 7.421, 7.807], [0.069, 4.192, 12.307], [2.987, 1.475, 18.965], [4.554, 10.459, 20.063], [4.2, 3.755, 22.186], [0.318, 3.758, 23.66], [7.979, 5.725, 19.637], [6.214, 9.324, 19.535], [5.616, 5.51, 21.703], [3.086, 5.504, 21.898], [2.76, 0.253, 23.708], [6.127, 5.713, 11.244], [6.864, 2.004, 23.286], [1.708, 6.053, 19.844], [8.337, 5.505, 21.898], [6.865, 9.003, 23.286], [8.789, 5.633, 17.799], [4.275, 3.725, 20.1], [9.296, 4.098, 19.965], [8.009, 7.253, 23.71], [5.569, 3.758, 23.658], [5.613, 2.007, 21.701], [5.019, 1.904, 19.376], [1.615, 9.002, 23.288], [0.202, 2.062, 14.474], [1.413, 8.006, 19.292], [1.615, 5.504, 23.288], [4.201, 7.255, 22.187], [5.325, 2.335, 17.476], [8.195, 9.088, 18.767], [1.614, 2.004, 23.286], [0.319, 0.257, 23.659], [1.045, 5.661, 18.065], [9.452, 3.755, 22.186], [9.451, 7.256, 22.186], [0.318, 7.259, 23.662], [0.364, 2.008, 21.702], [7.936, 2.873, 14.059], [9.125, 3.482, 16.411], [4.983, 5.446, 19.245], [4.818, 3.714, 16.229], [3.087, 9.004, 21.898], [6.43, 4.713, 15.638], [8.143, 5.614, 15.898], [8.01, 0.253, 23.709], [4.215, 5.086, 17.478], [10.191, 8.929, 19.394], [1.406, 3.898, 19.766], [2.759, 7.251, 23.711], [3.086, 2.006, 21.897], [0.189, 2.183, 18.115], [8.336, 9.005, 21.898], [2.252, 1.751, 13.909], [2.761, 3.754, 23.712], [6.766, 0.752, 19.453], [9.45, 0.255, 22.185], [10.23, 0.301, 20.052], [1.267, 1.93, 19.739], [3.501, 2.825, 14.975], [4.2, 0.255, 22.185], [5.568, 0.259, 23.659], [0.366, 5.509, 21.704], [8.337, 2.006, 21.896], [5.568, 7.258, 23.662], [7.864, 9.314, 16.828], [0.365, 9.008, 21.702], [5.956, 9.313, 17.499], [1.757, 0.336, 15.752], [6.865, 5.504, 23.288], [5.615, 9.008, 21.703], [3.626, 6.79, 19.972], [7.893, 7.606, 15.905], [8.011, 3.754, 23.71], [10.303, 4.149, 18.214], [2.01, 8.125, 15.751], [9.634, 5.435, 14.619], [5.036, 8.964, 15.588], [4.062, 1.914, 10.051], [6.69, 9.935, 13.383], [8.562, 1.648, 18.774], [10.22, 9.212, 17.2], [2.666, 9.715, 19.076], [6.662, 4.369, 19.177], [8.549, 0.539, 13.23], [8.409, 0.654, 16.008], [0.855, 9.355, 15.735], [9.482, 7.165, 20.135], [9.037, 2.166, 15.135], [3.06, 0.077, 13.249], [6.41, 7.078, 19.485], [7.415, 1.882, 11.577]]}, "structure_after_r2SCAN": {"cell_angstrom": [10.5, 10.5, 29.0], "elements": "O Si Si O O Si Si O O Si O O Si O O O O O Si O O O O O O O O O Si O O Si O O O Si Si O O O Si O O O Si O O Si O O Si Si Si O Si O O O O Si O O Si Si Si O Si Si O O O O O O Hf O Hf Hf O O O O Hf Hf O Hf O O O O O O Hf Hf O O Hf Hf O O Hf O O Hf Hf O O O O Hf Hf O O Hf O O Hf O O O O O Hf O O Hf O Hf O Hf O O O O Hf O O O Hf O O O O Hf O O Ag Ag Ag Ag O Ag O O O Mo O Mo O O Ag", "tags": "01110100000101101000111101010101000000001111011110100011100101011101100111221122212122111222121122112212222111121121112212121211122222121122112111111111111111111", "positions_angstrom": [[0.079, 10.281, 7.641], [9.882, 5.334, 12.985], [7.717, 5.521, 10.928], [2.299, 5.162, 11.824], [1.404, 2.57, 7.437], [6.745, 3.708, 8.99], [5.028, 10.358, 7.005], [2.867, 2.865, 5.327], [10.083, 4.404, 7.66], [9.795, 4.608, 6.049], [2.537, 8.238, 8.409], [8.02, 4.214, 9.99], [1.362, 2.436, 5.815], [9.108, 8.745, 11.722], [4.226, 9.595, 10.993], [9.0, 10.304, 5.482], [8.121, 6.908, 10.177], [5.268, 10.115, 8.584], [1.043, 3.939, 8.237], [8.203, 4.44, 5.698], [6.788, 9.315, 10.714], [6.164, 5.235, 8.708], [2.084, 2.588, 12.194], [8.7, 9.131, 9.064], [4.459, 1.349, 6.701], [0.52, 0.114, 12.137], [0.972, 0.906, 5.425], [1.147, 6.754, 10.182], [0.024, 10.211, 6.003], [0.349, 6.608, 12.703], [4.045, 9.175, 6.472], [3.668, 9.075, 12.439], [6.815, 3.069, 7.481], [0.403, 8.743, 5.482], [2.076, 5.134, 7.842], [9.358, 0.05, 8.693], [3.682, 5.298, 8.064], [0.218, 3.483, 5.288], [10.279, 6.094, 5.599], [7.656, 1.917, 5.362], [5.358, 6.069, 9.858], [10.26, 9.039, 14.075], [8.39, 5.525, 12.379], [4.902, 8.487, 13.302], [0.621, 7.326, 6.222], [3.874, 5.465, 9.668], [2.168, 0.934, 10.06], [5.351, 9.2, 9.921], [5.294, 7.64, 9.56], [2.228, 7.192, 6.011], [9.714, 9.838, 12.729], [4.264, 2.882, 6.173], [7.805, 0.562, 6.227], [8.265, 0.832, 7.772], [1.412, 3.838, 11.444], [1.123, 3.701, 9.846], [5.983, 2.674, 9.944], [6.435, 10.212, 6.223], [4.238, 3.925, 7.43], [1.651, 6.646, 11.718], [4.31, 6.599, 7.31], [0.72, 9.197, 9.968], [3.308, 7.849, 7.02], [0.87, 0.238, 10.484], [1.105, 7.921, 9.066], [9.908, 0.879, 9.957], [7.058, 3.302, 5.91], [8.179, 8.491, 10.428], [2.602, 7.867, 12.166], [5.545, 3.432, 5.293], [0.199, 7.421, 7.807], [-0.024, 4.05, 12.202], [2.73, 1.023, 18.694], [4.324, 10.013, 19.778], [3.971, 3.314, 21.897], [0.089, 3.317, 23.372], [7.777, 5.292, 19.357], [6.013, 8.889, 19.289], [5.386, 5.069, 21.415], [2.857, 5.064, 21.609], [2.531, -0.188, 23.42], [6.109, 5.694, 11.237], [6.634, 1.563, 22.998], [1.502, 5.617, 19.552], [8.108, 5.064, 21.61], [6.635, 8.562, 22.998], [8.589, 5.261, 17.537], [4.056, 3.293, 19.817], [9.084, 3.662, 19.669], [7.78, 6.812, 23.422], [5.34, 3.317, 23.37], [5.384, 1.567, 21.412], [4.778, 1.468, 19.084], [1.386, 8.561, 22.999], [0.023, 1.786, 14.357], [1.206, 7.571, 19.011], [1.385, 5.063, 23.0], [3.972, 6.814, 21.899], [5.109, 1.93, 17.206], [7.988, 8.678, 18.526], [1.385, 1.563, 22.998], [0.09, -0.184, 23.371], [0.858, 5.241, 17.77], [9.223, 3.314, 21.898], [9.222, 6.815, 21.898], [0.089, 6.818, 23.374], [0.135, 1.568, 21.414], [7.766, 2.619, 13.772], [8.863, 3.13, 16.158], [4.786, 5.036, 19.004], [4.657, 3.381, 16.007], [2.858, 8.563, 21.61], [6.261, 4.369, 15.387], [7.968, 5.283, 15.64], [7.781, -0.188, 23.42], [4.006, 4.728, 17.244], [9.984, 8.504, 19.135], [1.171, 3.465, 19.472], [2.53, 6.81, 23.422], [2.857, 1.565, 21.609], [-0.063, 1.765, 17.804], [8.107, 8.564, 21.61], [2.061, 1.458, 13.78], [2.531, 3.313, 23.423], [6.536, 0.339, 19.186], [9.221, -0.186, 21.897], [9.984, -0.12, 19.779], [0.998, 1.497, 19.432], [3.28, 2.545, 14.826], [3.97, -0.186, 21.897], [5.339, -0.182, 23.37], [0.136, 5.068, 21.415], [8.108, 1.565, 21.608], [5.339, 6.817, 23.373], [7.665, 8.972, 16.591], [0.136, 8.567, 21.414], [5.759, 8.899, 17.274], [1.602, 0.059, 15.639], [6.636, 5.063, 22.999], [5.386, 8.567, 21.415], [3.417, 6.376, 19.716], [7.71, 7.271, 15.671], [7.781, 3.313, 23.422], [10.092, 3.745, 17.909], [1.952, 7.848, 15.662], [9.615, 5.162, 14.553], [4.885, 8.657, 15.384], [4.002, 1.898, 9.999], [6.648, 9.718, 13.313], [8.3, 1.258, 18.452], [10.03, 8.863, 16.991], [2.422, 9.294, 18.744], [6.452, 3.957, 18.878], [8.517, 0.32, 13.17], [8.153, 0.343, 15.794], [0.762, 9.046, 15.617], [9.274, 6.73, 19.856], [8.81, 1.824, 14.87], [3.028, -0.165, 13.219], [6.213, 6.655, 19.248], [7.308, 1.844, 11.543]]}, "run_times": ["melt and quench of 2 cells with the learned potential PET-MAD, 64 runs (161 atoms): 1,907 to 6,423 s each on 4 vCPUs (AMD EPYC, Intel Xeon).", "r²SCAN relaxation, 124 runs (161 atoms): 119 to 1,151 s each on 16 vCPUs (AMD EPYC, Intel Xeon).", "HSE06 single point, 4 runs (161 atoms): 482 to 932 s each on 16 vCPUs (AMD EPYC, Intel Xeon)."]}